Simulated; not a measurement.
{"formula": "CaZn2As2", "space_group": "P-3m1", "property": "point defect", "of": {"defect": "Ca on Zn's site"}, "method": {"name": "HSE06 supercell at one k-point, with the atoms held where r²SCAN left them after a search in PBEsol, and corrected for its size", "program": "VASP 6.6.1, with our DFT code for the band gap and the permittivities, and pydefect 0.10.1 for the correction", "known_error": "This sort of defect wasn't checked systematically, but donors' levels deeper than 0.1 eV were 0.3 eV from measured ones on average, and anion vacancies' 0.5 eV."}, "notes": ["Charges from +2 to −2 were calculated, in a supercell of 50 atoms whose images lie 10.0 Å apart. There, at one mean-value k-point, away from Γ, VASP relaxed 15 defect structures with PBEsol, and then, with r²SCAN, the best at each charge that the defect held. A relaxation stops, often at its first step in the second functional, once it is predicted to gain under 4 meV more in the first or 8 meV in the second, and that gain is counted. One that runs out of steps may have up to 50 meV left. The size correction (after Kumagai and Oba) uses a static permittivity of 18 to 21 by axis.", "VASP then ran HSE06 on one of the defect's structures and on the perfect cell, with the atoms held. Those are the states that were stable in r²SCAN or might become so, and the hybrid hasn't tested any other charge. The valence-band top is the perfect cell's highest level, moved by r²SCAN's step from its k-point to the true top, and the gap of 1.3 eV is HSE06's by our DFT code.", "An electron that might trap itself beside it wasn't sought. Only the nearest neighbours are listed, so longer bonds may be left out."], "values": {"host_band_gap_eV": 1.28, "stable_charges": [0], "transition_levels": []}, "structure": {"cell": {"a": 4.146, "c": 6.99}, "sites": [["Ca", "1a", 0, 0, 0], ["Zn", "2d", "1/3", "2/3", 0.3691], ["As", "2d", "1/3", "2/3", 0.7404]], "relaxed_in": "r²SCAN", "starting_structure": "a measured one from the Crystallography Open Database"}, "ground_state": {"method": "r²SCAN", "program": "our DFT code", "energy_above_hull_meV_per_atom": 0, "magnetic_order": "none"}, "notes_on_the_results": {"notes": ["The defect is neutral at every Fermi level, with no level found in the gap. No positive state was found to be stable in the gap. No negative state was found to be stable in the gap.", "Counting from the valence-band top, the study from r²SCAN's energies, in the same gap, has no level in the gap.", "At a charge of 0, it has 4 As at 2.71 Å and 3 Zn at 3.04 to 3.08 Å, where Zn had 4 As at 2.51 to 2.60 Å and 3 Zn at 3.01 Å.", "The remaining notes are on the crystal's structure and ground state.", "At its size, the gap in r²SCAN is typically 20 to 40% too narrow, by our tests, and can be under half the real one."]}, "run_times": {"this_property": ["Our DFT code, r²SCAN single point (5 atoms, 144 k-points): 6 s on 4 vCPUs (AMD EPYC).", "Our DFT code, HSE06 single point with band energies (5 atoms, 196 k-points, bands at 1 k-point): 22 s on 16 vCPUs (AMD EPYC).", "Our DFT code, r²SCAN single point with band energies (5 atoms, 240 k-points, bands at 4 k-points): 5 s on 4 vCPUs (AMD EPYC).", "Our DFT code, r²SCAN DFPT Γ-point phonons, permittivity and Born charges with their ground state (5 atoms, 243 k-points, 1,125-point k-mesh for the density and further k-points of its own for the field's response): 39 s on 16 vCPUs (AMD EPYC).", "pydefect, finite-size charge corrections, 12 runs: 2 s each on 4 vCPUs (AMD EPYC), summing to 24 s.", "Its runs, timed or not, include those on the perfect crystal, and the semilocal search for the defect's structures."]}}